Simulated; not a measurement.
{"formula": "Bi3Te4", "space_group": "C2/m", "property": "relaxed structure and formation energy", "method": {"name": "r²SCAN+rVV10", "program": "dft"}, "notes": ["A learned potential took the relaxation's first steps, and DFT finished it. No distortion of lower symmetry was looked for, except any that an order of spins or orbitals brings, so the crystal may be unstable against one.", "The values with spin–orbit coupling rest on a further run, with no atom moved. All the others leave it out. In our tests on four compounds of Pb, formation energies lay 0.12 eV per atom below measured enthalpies on average without the coupling, and 0.03 below with it.", "The hull is built from a list of measured and predicted phases of these elements, in the same method. Most of those were relaxed by a learned potential and then loosely by DFT, which in a few left the potential's cell as it was.", "Without spin–orbit coupling, which lowers free atoms of Tl, Pb, Bi and Po, the cohesive energy is too high.", "The states at the Fermi level are averaged over about 0.1 eV.", "A label such as Bi1 counts that element's sites, in the structure's order.", "The formation energy is relative to rhombohedral Bi and trigonal Te."], "values": {"formation_energy_eV_per_atom": -0.15, "energy_above_hull_meV_per_atom": 107, "cohesive_energy_eV_per_atom": 2.67, "band_gap_eV": 0.0, "states_at_fermi_level_per_eV_per_atom": 0.38, "unenhanced_sommerfeld_coefficient_mJ_per_K2_per_mol_of_atoms": 0.89, "density_g_per_cm3": 7.34, "volume_Å3_per_atom": 36.78, "magnetic_order": "none", "formation_energy_with_spin_orbit_eV_per_atom": -0.099, "band_gap_with_spin_orbit_eV": 0.0, "states_at_fermi_level_with_spin_orbit_per_eV_per_atom": 0.5, "dimensions_of_bonding": 3, "is_polar": false, "nearest_neighbours_Å": {"Bi–Te": 3.08}, "neighbours": {"Bi1": "6 Te (4 at 3.11 and 2 at 3.35 Å) [BiTe₆ octahedron, angles 86 to 94°]", "Bi2": "6 Te at 3.08 to 3.31 Å [BiTe₆ octahedron, angles 82 to 95°]", "Te1": "4 Bi (2 at 3.08, 1 at 3.09 and 1 at 3.35 Å)", "Te2": "5 Bi (2 at 3.11, 1 at 3.19 and 2 at 3.31 Å)"}, "shortest_distances_of_other_pairs_Å": {"Bi–Bi": 3.98}, "lowest_mixture_of_other_formulas": [{"formula": "Bi2Te3", "space_group": "R-3m", "share_of_atoms": 0.833, "formation_energy_eV_per_atom": -0.268, "structure_is_from": "the Materials Project"}, {"formula": "Bi4Te3", "space_group": "R-3m", "share_of_atoms": 0.167, "formation_energy_eV_per_atom": -0.202, "structure_is_from": "the Materials Project"}], "energy_above_that_mixture_meV_per_atom": 107}, "structure": {"cell": {"a": 16.607, "b": 4.321, "c": 7.822, "beta": 113.48}, "sites": [["Bi", "2a", 0, 0, 0], ["Bi", "4i", 0.2594, 0, 0.2781], ["Te", "4i", 0.1242, 0, 0.4586], ["Te", "4i", 0.371, 0, 0.0271]], "relaxed_in": "r²SCAN+rVV10", "before_relaxation": {"source": "a calculated one from the Alexandria database", "space_group": "C2/m", "cell": {"a": 16.755, "b": 4.409, "c": 7.953, "beta": 114.09}, "sites": [["Bi", "2a", 0, 0, 0], ["Bi", "4i", 0.2596, 0, 0.2781], ["Te", "4i", 0.126, 0, 0.4563], ["Te", "4i", 0.3702, 0, 0.0224]]}}, "notes_on_the_results": {"notes": ["Through its 6 Te, Bi1 shares faces with 2 Bi, edges with 2 Bi, and corners with 12 Bi (Bi–Te–Bi 129 to 133°). Through its 6 Te, Bi2 shares a face with 1 Bi, edges with 6 Bi, and corners with 6 Bi (Bi–Te–Bi 129 to 133°).", "Another structure of this formula, one built by analogy with a form of Bi₃Se₄, in space group R-3m, lies 37 meV per atom below the crystal. That structure has a formation energy of −0.186 eV per atom and 34.7 Å³ per atom, and is listed with 7 atoms in its primitive cell. On its own mesh of k-points, that structure's gap is zero in r²SCAN+rVV10.", "No lower state came from starting with parallel or opposed spins."], "on_the_method": {"known_error": "On compounds with a large volume per atom in our tests, it missed measured formation enthalpies by 0.06 eV per atom and volumes by 1.7% on average. Its competing phases and elements may have used any of our builds. Put on one zero, their energies agreed within 0.13 meV per atom in nine of ten, but about one magnetic run in fifty ended in another state."}}, "run_times": {"relaxation_and_ground_state": ["The learned potential PET-MAD, first guess at the structure, which DFT may not use (7 atoms): 10 s on 4 vCPUs (AMD EPYC).", "r²SCAN+rVV10 single point, 3 runs (7 atoms): from 12 s (135 k-points, light settings) to 13 s (45 k-points, spin-polarised) on 4 vCPUs (AMD EPYC), summing to 37 s.", "r²SCAN+rVV10 single point, 6 runs (spin-polarised, light settings): from 6 s (7 atoms, 135 k-points) to 14 s (14 atoms, 64 k-points) on 16 vCPUs (AMD EPYC), summing to 63 s.", "r²SCAN+rVV10 relaxation, 2 runs (7 atoms): 12 s (160 k-points, 9 steps) and 33 s (384 k-points, 7 steps) on 16 vCPUs (AMD EPYC).", "r²SCAN+rVV10 single point with band energies (7 atoms, 200 k-points, bands at 282 k-points): 13 s on 16 vCPUs (AMD EPYC).", "r²SCAN+rVV10 single point with density of states (7 atoms, 80 k-points, 640-point k-mesh for the density of states): 13 s on 16 vCPUs (AMD EPYC).", "r²SCAN+rVV10+SOC single point with density of states (7 atoms, 80 k-points, 640-point k-mesh for the density of states): 36 s on 16 vCPUs (AMD EPYC).", "Together these used 48 vCPU-minutes."]}}